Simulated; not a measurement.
{"formula": "NaSr4Sb3O12", "space_group": "P2_1/c", "property": "lattice thermal conductivity", "of": {"temperature_K": 300}, "method": {"name": "the phonons' Boltzmann equation with three-phonon, four-phonon and isotope scattering, and wave-like tunnelling between branches, on forces from r²SCAN", "program": "The DFT code, phono3py 4.13 and FourPhonon 1.3, with our own scripts for the force constants", "known_error": "In our test of r²SCAN near 300 K on 44 crystals that are bonded in three dimensions, it lay typically 13% above single crystals' measured values and 50% above polycrystals', and one in ten was off by a factor of 2."}, "notes": ["The crystal is taken as perfectly ordered, and any mixing of its elements on one kind of site, as in a solid solution, would usually lower the conductivity, and greatly if their masses differ widely.", "The conductivity is a mean over directions, for the perfect lattice as it is at 0 K, whether or not that survives to this temperature.", "The force constants were fitted to the forces in 70 randomly displaced supercells, with Born charges found by perturbation theory with r²SCAN.", "The strongest bonds set the cubic forces' share, which says little of a loosely held atom.", "The carriers' medians are weighted by the heat that each mode carries, and that of the free path needn't be the product of the other two. These medians follow whichever modes still carry the heat, so more scattering can raise them.", "Branches are counted from the lowest at each wavevector.", "The phonons' mesh has 125 wavevectors, and a listed mode's share of the heat is that of all its equivalent wavevectors together. The modes nearest Γ also stand for the longer waves that the mesh misses, so their shares, and those of the lowest frequencies, depend on the mesh.", "Tunnelling between branches is in the conductivity, and is left out of the shares of the heat and of the medians.", "An element's sites are numbered in the order in which the structure lists them.", "Wavevectors q are in the reciprocal axes of the conventional cell.", "The values leave out spin–orbit coupling.", "The remaining notes are on the crystal's structure and ground state.", "The gap in r²SCAN is typically 20 to 30% too narrow, by our tests."], "values": {"conductivity_W_per_m_K": 2.3, "conductivity_by_axis_W_per_m_K": {"a": 2.3, "b": 2.3, "c": 2.3}, "principal_conductivities_W_per_m_K": [2.1, 2.3, 2.3], "isotopically_pure_conductivity_W_per_m_K": 2.3, "conductivity_in_100_nm_grains_W_per_m_K": 1.8, "conductivity_by_axis_within_one_100_nm_grain_W_per_m_K": {"a": 1.9, "b": 1.9, "c": 1.9}, "frequency_below_which_heat_is_carried_in_100_nm_grains_cm-1": {"50%": 59, "90%": 271}, "percent_of_heat_by_the_lowest_three_branches_in_100_nm_grains": 58, "lattice_thermal_diffusivity_mm2_per_s": 0.91, "isochoric_heat_capacity_MJ_per_m3_K": 2.49, "heat_carriers": {"median_free_path_nm": 25, "median_speed_km_per_s": 2.9, "median_lifetime_ps": 6.7, "percent_of_heat_capacity_that_carries_half_the_heat": 0.41}, "frequency_below_which_heat_is_carried_cm-1": {"50%": 50, "90%": 213}, "percent_of_heat_by_frequency_cm-1": {"0 to 50": 52, "50 to 100": 28, "100 to 150": 5, "150 to 200": 4, "200 to 250": 2, "250 to 300": 3, "300 to 350": 1, "over 350": 5}, "percent_of_heat_by_branch": {"1": 23, "2": 25, "3": 19, "4": 10, "5": 1, "6": 1, "7 to 120": 23}, "modes_that_carry_the_most_heat": [{"branch": 3, "at": "q = (1/5, 0, −1/5)", "equivalent_wavevectors": 2, "frequency_cm-1": 49, "speed_km_per_s": 5.7, "lifetime_ps": 14, "percent_of_heat": 6.0}, {"branch": 3, "at": "q = (0, 0, 1/5)", "equivalent_wavevectors": 2, "frequency_cm-1": 48, "speed_km_per_s": 5.6, "lifetime_ps": 13, "percent_of_heat": 5.5}, {"branch": 3, "at": "q = (0, 1/5, 0)", "equivalent_wavevectors": 2, "frequency_cm-1": 50, "speed_km_per_s": 5.7, "lifetime_ps": 12, "percent_of_heat": 5.2}, {"branch": 2, "at": "q = (0, 1/5, 0)", "equivalent_wavevectors": 2, "frequency_cm-1": 29, "speed_km_per_s": 3.4, "lifetime_ps": 20, "percent_of_heat": 3.1}, {"branch": 2, "at": "q = (0, 0, 1/5)", "equivalent_wavevectors": 2, "frequency_cm-1": 28, "speed_km_per_s": 3.3, "lifetime_ps": 20, "percent_of_heat": 3.0}, {"branch": 4, "at": "q = (0, 1/5, 1/5)", "equivalent_wavevectors": 4, "frequency_cm-1": 68, "speed_km_per_s": 4.7, "lifetime_ps": 5.4, "percent_of_heat": 2.8}, {"branch": 4, "at": "q = (1/5, 1/5, −1/5)", "equivalent_wavevectors": 4, "frequency_cm-1": 67, "speed_km_per_s": 4.5, "lifetime_ps": 5.7, "percent_of_heat": 2.6}, {"branch": 1, "at": "q = (1/5, 1/5, −1/5)", "equivalent_wavevectors": 4, "frequency_cm-1": 38, "speed_km_per_s": 3.0, "lifetime_ps": 12, "percent_of_heat": 2.6}], "heat_capacity_weighted_anharmonic_linewidth_percent_of_frequency": 3.2, "cubic_forces_at_classical_thermal_displacements_percent_of_harmonic": 15, "four_phonon_percent_of_heat_carrying_phonons_scattering": 9, "tunnelling_percent_of_conductivity": 25}, "structure": {"cell": {"a": 8.119, "b": 8.103, "c": 11.453, "beta": 134.83}, "sites": [["Na", "2a", 0, 0, 0], ["Sr", "4e", 0.0268, 0.246, 0.2617], ["Sr", "4e", 0.4618, 0.7454, 0.7262], ["Sb", "2b", 0.5, 0, 0], ["Sb", "2c", 0, 0, 0.5], ["Sb", "2d", 0.5, 0, 0.5], ["O", "4e", 0.015, 0.7282, 0.0391], ["O", "4e", 0.2144, 0.5352, 0.9643], ["O", "4e", 0.2393, 0.5353, 0.4667], ["O", "4e", 0.2844, 0.0373, 0.7498], ["O", "4e", 0.3039, 0.0339, 0.2721], ["O", "4e", 0.4863, 0.2499, 0.0288]], "relaxed_in": "r²SCAN", "starting_structure": "a calculated one from the Materials Project"}, "ground_state": {"method": "r²SCAN", "program": "dft", "energy_above_hull_meV_per_atom": 15, "magnetic_order": "none"}, "notes_on_the_results": {"notes": ["The direction of the lowest principal value lies 18° from the normal to b and c.", "The conductivity would be 8% higher without four-phonon scattering, and unchanged in the relaxation-time approximation.", "Our own correction for the longest sound waves, which phono3py's mesh samples poorly, gives 16% of the conductivity.", "The grains' walls are taken to scatter every phonon. The conductivity in grains includes 0.57 W/(m K) of tunnelling, which was calculated again with the walls' scattering added to the modes' widths. The values by axis within one grain include tunnelling.", "Tunnelling isn't calculated again for the mean values without four-phonon scattering and with one isotope of each element, but is held at 0.57 W/(m K).", "By the fitted force constants, the lowest optical mode at Γ is 50 cm⁻¹, with 78% of its kinetic energy on Sr (56% on Sr1 and 22% on Sr2) and 12% on O; and the lowest mode of the waves that double the cell, at q = (0, 0, 1/2), is 50 cm⁻¹, moving the atoms mostly along a, with 57% of its kinetic energy on Sr (33% on Sr1 and 24% on Sr2), 25% on Sb (10% on Sb3) and 17% on O. A mode can be low because its atoms are heavy, so these shares needn't show which atom is held most loosely.", "A separate calculation of its harmonic spectrum, by frozen waves, found no imaginary mode at its own wavevectors."]}, "run_times": {"this_property": ["Drawing of randomly displaced supercells: 9 s on 4 vCPUs (Intel Xeon).", "r²SCAN single point, 74 runs: from 11 s (120 atoms, 4 k-points) to 1.7 min (200 atoms, 4 k-points) on 16 vCPUs, summing to 61 min.", "r²SCAN DFPT permittivity and Born charges with their ground state (40 atoms, 3×3×3 k-mesh, further k-points of its own for the field's response): 26 s on 16 vCPUs (AMD EPYC).", "phono3py and FourPhonon, phonon Boltzmann transport with three-phonon scattering and randomly sampled four-phonon processes, after a fit of force constants to given forces (40 atoms, 125 three-phonon q-points): 24 min on 16 vCPUs (AMD EPYC).", "Together these used 23 vCPU-hours."]}}